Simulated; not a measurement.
{"formula": "AgI", "space_group": "F-43m", "property": "the electronic and static permittivities, Born charges and optical vibrations at Γ", "method": {"name": "the dielectric response, starting from the crystal as relaxed in r²SCAN0", "program": "our DFT code", "run_in": "r²SCAN0", "as_run": ["Our DFT code calculated the response to a field and the vibrations at Γ by perturbation theory in r²SCAN0, for the relaxed crystal."], "by_quantity": ["birefringence: r²SCAN0, of the electrons alone, at long wavelengths; in size", "refractive index: r²SCAN0, of the electrons alone, at long wavelengths"], "in_general": "Perturbation theory gives the electronic permittivity and, except in most magnets, the Born charges. Where it can't take the ground state's functional, another stands in. Harmonic vibrations give the ions' part. Against measurements, r²SCAN's electronic permittivity was typically 5% off (HSE06's 2%), at worst 31% high or 66% low, and the top frequency 3%. Across 120 crystals, r²SCAN's static permittivity was typically 4% off below 20, and 21% above. Our DFT code gives the electrons' response and force constants. A repeat uses VASP. Our own scripts take slopes where runs give only forces or Berry phases, impose symmetry and sum rules, find the modes, and apply Gonze and Lee's formulas."}, "notes": ["Our DFT code calculated the response to a field and the vibrations at Γ by perturbation theory in r²SCAN0, for the relaxed crystal."], "values": {"electronic_permittivity": 4.07, "static_permittivity": 6.0, "refractive_index": 2.017, "birefringence": 0, "lowest_optical_vibration_at_Γ_in_cm⁻¹": 95, "highest_vibration_at_Γ_without_the_longitudinal_shift_in_cm⁻¹": 95, "highest_vibration_at_Γ_with_the_longitudinal_shift_in_cm⁻¹": 116}, "structure": {"cell": {"a": 6.594}, "sites": [["Ag", "4a", 0, 0, 0], ["I", "4c", 0.25, 0.25, 0.25]], "relaxed_in": "r²SCAN0", "starting_structure": "a measured one from the Crystallography Open Database"}, "notes_on_the_results": {"notes": ["Electronic permittivity ε∞, with the ions held: 4.07. Well below the gap and above the vibrations, the mean gives a refractive index of 2.017.", "Born charges in e, as means over directions: Ag +1.22, I −1.22.", "Static permittivity, with the ions free and the cell held: 6.01. The ions' part comes from the vibration at 95 cm⁻¹, whose kinetic energy is 54% Ag and 46% I.", "Optical vibrations at Γ, without the longitudinal shift, in cm⁻¹: 95* (×3). Those marked * are infrared-active. With the field that a long polar wave brings, the highest frequency in any direction is 116 cm⁻¹."]}, "run_times": {"this_calculation": ["Our DFT code, r²SCAN0 DFPT Γ-point phonons with their ground state (2 atoms, 6×6×6 k-mesh): 45 s on 16 vCPUs (AMD EPYC).", "Our DFT code, r²SCAN0 single point (2 atoms, 4×4×4 k-mesh): 4 s on 16 vCPUs (AMD EPYC).", "Our DFT code, r²SCAN0 DFPT permittivity and Born charges with their ground state, 2 runs (2 atoms): 11 s (4×4×4 k-mesh) and 43 s (6×6×6 k-mesh) on 16 vCPUs (AMD EPYC).", "Together these used 27 vCPU-minutes."]}}